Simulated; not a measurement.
{"formula": "MgAg4Zn2", "space_group": "I4/mmm", "property": "orbital make-up of the electronic states", "method": {"name": "r²SCAN, with Löwdin's projections of the states", "program": "our DFT code", "known_error": "In our tests on 61 crystals, our DFT code and VASP agreed within 0.05 eV on a centre and 1 point on a share nine times in ten, but another choice of orbitals often changes a share by 10 to 60% of itself, and typically moves a centre by 0.1 eV, or by 0.3 for an early metal's d and 0.7 for a metal's p."}, "notes": ["Our DFT code projects the states on free atoms' orbitals, made orthogonal by Löwdin's method, and our own script averages over energy, so counts and shares are approximate.", "A shell's centre is the mean energy of the middle 80% of its filled states, over all its element's atoms, and its marks are the means around their 10% and 90% points. Its count includes its share of the bonds, so a formally empty shell has one too.", "In our tests against measurement (in arXiv:1505.05245 and arXiv:2007.11150), r²SCAN put the d states of Zn and Cd 1.6 to 3.2 eV too high.", "Energies are from the Fermi level, and states are counted down to −12 eV, or −17 for Zn 3d. A shell may have gaps between its marks, so its centre is a mean and needn't be a level. Weight in a distant band can pull a mark far out, and the centre too.", "Densities of states are of both spins, and are converged to about 5%, except beside narrow peaks and in dips. Those at the Fermi level are averaged over about 0.1 eV, so beside a steep edge they take in its tail."], "caution": "Some of these results are doubtful; see the notes after them.", "structure": {"cell": {"a": 6.772, "c": 5.272}, "sites": [["Mg", "2a", 0, 0, 0], ["Ag", "8h", 0.2959, 0.2959, 0], ["Zn", "4d", 0, 0.5, 0.25]], "relaxed_in": "r²SCAN", "starting_structure": "a calculated one from the Alexandria database"}, "values": {"filled_shells": {"Ag 4d": {"electrons_per_atom": 9.9, "centre_eV": -5.23, "lower_mark_eV": -6.4, "upper_mark_eV": -4.0}, "Zn 3d": {"electrons_per_atom": 10.0, "centre_eV": -7.7, "lower_mark_eV": -8.1, "upper_mark_eV": -6.9}}, "states_at_the_fermi_level_per_eV_per_atom": 0.31, "mean_states_per_eV_per_atom_in_ranges_from_the_fermi_level": {"−1.5 to 0 eV": 0.26, "−0.3 to 0 eV": 0.32, "0 to 0.3 eV": 0.27, "0 to 1.5 eV": 0.27}, "shares_at_the_fermi_level_percent": {"Ag 4d": 7, "Zn 3d": 1, "the rest": 92}, "states_at_the_fermi_level_per_eV_per_atom_of_its_element": {"Ag 4d": 0.038, "Zn 3d": 0.006}}, "ground_state": {"method": "r²SCAN", "program": "our DFT code", "energy_above_hull_meV_per_atom": 77, "magnetic_order": "none"}, "notes_on_the_results": {"notes": ["Within 1.5 eV of the Fermi level the density of states, per eV and atom and averaged over about 0.1 eV, is highest (0.32) at −0.15 eV. Within 1.5 eV of the Fermi level it is lowest (0.22) at −1.30 eV.", "The rest of the states lies in shells that aren't named, such as most elements' outer s, or in no orbital, as between the atoms. At the Fermi level it is so large that the named shells are a poor description. Most metals' empty p shells aren't projected on, so their neighbours' counts and shares take in part of that weight.", "The remaining notes are on the crystal's structure and ground state.", "The crystal's relaxation began in space group C2/m with 7 atoms in the primitive cell, and ended within 0.03 Å of the higher symmetry of space group I4/mmm."]}, "run_times": {"this_property": ["Our DFT code, r²SCAN single point with density of states (7 atoms, 9×9×9 k-mesh, 16×16×16 k-mesh for the density of states): 22 s on 16 vCPUs (AMD EPYC)."]}}